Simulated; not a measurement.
{"formula": "Pt3Au", "space_group": "R-3m", "property": "relaxed structure and formation energy", "method": {"name": "r²SCAN", "program": "dft", "known_error": "On alloys and other crystals with few anions or none in our tests, it missed measured formation enthalpies by 0.05 eV per atom and volumes by 1.5% on average. Its competing phases and elements may have used any of our builds. Put on one zero, their energies agreed within 0.13 meV per atom in nine of ten, but about one magnetic run in fifty ended in another state."}, "notes": ["A learned potential took the relaxation's first steps, and DFT finished it. No distortion of lower symmetry was looked for, except any that an order of spins or orbitals brings, so the crystal may be unstable against one.", "The values with spin–orbit coupling rest on a further run, with no atom moved. All the others leave it out.", "The hull is built from a list of measured and predicted phases of these elements, in the same method. Most of those were relaxed by a learned potential and then loosely by DFT, which in a few left the potential's cell as it was.", "In our tests the cohesive energies of 22 transition metals missed by 0.4 eV per atom on average, and a compound carries its elements' errors in proportion.", "The states at the Fermi level are averaged over about 0.1 eV.", "A label such as Pt1 counts that element's sites, in the structure's order.", "The formation energy is relative to fcc Pt and fcc Au."], "values": {"formation_energy_eV_per_atom": 0.03, "energy_above_hull_meV_per_atom": 30, "cohesive_energy_eV_per_atom": 5.09, "band_gap_eV": 0.0, "states_at_fermi_level_per_eV_per_atom": 1.26, "unenhanced_sommerfeld_coefficient_mJ_per_K2_per_mol_of_atoms": 2.97, "density_g_per_cm3": 20.56, "volume_Å3_per_atom": 15.79, "magnetic_order": "none", "formation_energy_with_spin_orbit_eV_per_atom": 0.021, "band_gap_with_spin_orbit_eV": 0.0, "states_at_fermi_level_with_spin_orbit_per_eV_per_atom": 1.11, "dimensions_of_bonding": 3, "is_polar": false, "nearest_neighbours_Å": {"Au–Au": 2.8, "Pt–Pt": 2.8}, "neighbours": {"Pt1": "12 Pt at 2.80 Å [cuboctahedron]", "Pt2": "9 Pt at 2.80 Å and 3 Au at 2.88 Å [cuboctahedron]", "Au": "6 Au at 2.80 Å and 6 Pt at 2.88 Å [cuboctahedron]"}, "lowest_mixture_of_other_formulas": [{"formula": "Pt", "share_of_atoms": 0.75}, {"formula": "Au", "share_of_atoms": 0.25}], "energy_above_that_mixture_meV_per_atom": 30}, "structure": {"cell": {"a": 2.796, "c": 27.986}, "sites": [["Pt", "3a", 0, 0, 0], ["Pt", "6c", 0, 0, 0.2517], ["Au", "3b", 0, 0, 0.5]], "relaxed_in": "r²SCAN", "before_relaxation": {"source": "a calculated one from the Alexandria database", "space_group": "R-3m", "cell": {"a": 2.81, "c": 28.361}, "sites": [["Pt", "3a", 0, 0, 0], ["Pt", "6c", 0, 0, 0.2516], ["Au", "3b", 0, 0, 0.5]]}}, "notes_on_the_results": {"notes": ["Another structure of this formula, one built by analogy with a form of Pd₃Au, in space group Pm-3m, lies 19 meV per atom above the crystal.", "The relaxed crystal is itself among the listed phases, one from Alexandria.", "No lower state came from starting with parallel or opposed spins. The first, coarse run had moments, which died in the relaxation."]}, "run_times": {"relaxation_and_ground_state": ["The learned potential PET-MAD, first guess at the structure, which DFT may not use (4 atoms): 13 s on 4 vCPUs (AMD EPYC).", "r²SCAN single point, 12 runs: from 3 s (4 atoms, 784 k-points, light settings) to 79 s (8 atoms, 392 k-points, spin-polarised, light settings) on 4 vCPUs, summing to 3.4 min.", "r²SCAN relaxation, 3 runs (4 atoms): from 11 s to 25 s (both of those: 675 k-points, spin-polarised, 5 steps) on 4 vCPUs, summing to 57 s.", "r²SCAN single point with band energies (4 atoms, 784 k-points, bands at 338 k-points): 9 s on 4 vCPUs (AMD EPYC 9R45).", "r²SCAN single point with density of states (4 atoms, 2,646 k-points): 18 s on 4 vCPUs (Intel Xeon 6975P-C).", "r²SCAN+SOC single point with density of states (4 atoms, 2,646 k-points): 12 s on 16 vCPUs (AMD EPYC).", "Together these used 23 vCPU-minutes."]}}